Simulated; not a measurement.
{"title": "Selective deposition: binding and first reactions of Ti(NMe₂)₄ [tetrakis(dimethylamido)titanium] on bare Co(0001)", "notation": "A star marks what is bound to the surface. NMe₂ is dimethylamido.", "series": [{"series": "Selective deposition: Ti(NMe₂)₄ [tetrakis(dimethylamido)titanium] on each surface", "what_changes": "the surface"}, {"series": "Selective deposition: each precursor on bare Co(0001)", "what_changes": "the precursor"}], "method": {"slab": "The slab was cut from the bulk crystal, with 4 atomic layers. The lowest 2 are held at the bulk's places. For this record DFT relaxed all but the 32 held atoms of the slab's 64 (Co₆₄), in a periodic cell of 9.85 by 9.85 Å at 120° (0.84 nm²) that is 27.5 Å high.", "dft": "Plane-wave PAW DFT in our DFT code, with a cutoff of 510 eV (around which the plane waves fade out), a 3×3 mesh of k-points shifted from Γ by 0.5 and 0.5 of a step, Gaussian smearing of 0.2 eV and a dipole correction. Each gas is one molecule in a box, at the same cutoff. Structures were converged on r²SCAN+rVV10's own forces, to 0.03 eV/Å unless a doubt says otherwise, by our optimiser, in which a learned potential only chooses the next point. Each energy is then a single point with a search for lower electronic states, magnetic ones included. That search keeps the slab's magnetic order.", "search_for_poses": "Poses of the whole molecule were proposed by the learned potential PET-MAD-S 1.6.0, the learned potential PET-OMat-S 1.0.0 and another learned potential, from 320 starts and by brief heating. DFT relaxed 7 of the lowest. The bound state is the lowest that stayed whole, of those and of the reactions' own starts, and a lower one may exist.", "search_for_reactions": "The sorts of reaction were chosen by rule, from the molecule's groups and the face's sites. Each was searched with the potential PET-OMat (PET-OMat-S 1.0, learned from PBE with spin), with D3(BJ) added, from many docked starts at a few sites of each kind and from the lowest poses, by climbing from half-made bonds and by driving them. DFT followed the likeliest paths of the likeliest sorts, going by their tops and by how firmly their products are held. A product is its own path's, and a lower one may lie at another site. A saddle has a negative curvature in DFT, and was followed down on both sides. No barrier was searched for between the gas, the bound state and a path's own start. A lower path, or another reaction altogether, may exist.", "states": "All of these are r²SCAN+rVV10's, unless a key names another method. An atom's number is its place in the cell, and a bonded neighbour is any atom within about 1.3 times the sum of the covalent radii, which at a saddle can be a mere contact. Energies count from the surface before the step, with any arriving gas far away. An imaginary wavenumber is from DFT's curvature along a direction that the optimiser's model gave, so its size is a lower limit. Atoms' moments are Hirshfeld's. Where a molecule has no bound empty level, its LUMO is a state of its box. A d band's centre is taken from 10 eV below the Fermi level to 5 eV above. The dipole is the whole cell's, and is positive where its positive end is on top. Lists of vibrations hold the other atoms still, and so can give a smaller imaginary one. Positions are those of the molecule and the atoms that hold it, with the vacuum along +z."}, "known_errors": ["This method's transition states missed our check against measurements: r²SCAN+rVV10 put 18 of 19, mostly of small molecules on silicon and metals, lower against the gas than experiments do, and was off by 0.38 eV on average (76% of their mean size, or 3.7 decades in a rate at 250 °C), and rev-vdW-DF2 by 0.30 eV (59%). A second check judged r²SCAN+rVV10's mean errors by pass marks that we fixed beforehand. Its measurements are mostly of small molecules, and its desorptions mostly of weakly bound ones, near 200 K. The 55 free-energy barriers to desorption from metals were 22% off, mostly too high, which passes, but is no better than guessing one value for all (rev-vdW-DF2 was 30% off, mostly too low, and misses). Without Au and Ag r²SCAN+rVV10's error is 32%, which would miss. The 31 on bare oxides and graphite were 18% off, which passes (rev-vdW-DF2 was 29% off, and misses). The 20 prefactors of desorption were 1.5 decades off, mostly too high, which only just passes, but is no better than guessing one value for all. The 16 free-energy barriers to a first reaction on metals were 26% off, mostly too low, which misses (rev-vdW-DF2 was 26% off, mostly too low, and misses). The 14 free-energy barriers to a layer's decomposition on metals were 51% off, mostly too high, which misses, and is no better than guessing one value for all (rev-vdW-DF2 was 50% off, and misses). The worst was four times too high, in a perfect layer that left its fragments no free site, and 3 more layers gave no value. The 10 chances that a precursor reacts at a collision were 4.2 decades off, too high in 8, which misses, and is no better than guessing one value for all (rev-vdW-DF2 was 4.0 decades off, too high in 8, and misses). About half of those references are our estimates from the dose that saturates a face, whereas the calculation is for its best site. The 12 chances that H₂ or CH₄ reacts at a collision with a metal were 1.6 decades off, too high in 12, which passes (rev-vdW-DF2 was 1.0 decades off, too high in 10, and passes). The 43 full layers' densities were 27% off, which misses. On metals the outcome was right for 42 of 43 molecules that react on heating, and 18 of 27 that leave whole, which misses. Another 5 of its slowest cases hadn't ended. No rate was checked for a precursor of Mo, Ru or Hf, on a native oxide, or for any precursor on a layer.", "In r²SCAN+rVV10, 39 bound states moved by 0.02 eV on average (1% of the binding), and by 0.2 eV at most. The tops of 34 fastest reactions moved by 0.11 eV (11% of the barrier): four were lower by 0.1 to 0.5 eV, and three were higher, the worst by 0.8 and 1.2 eV. Once a slower reaction's top fell by 0.5 eV, which made it the fastest. Both searches share their potentials and their rules for sites, so they can miss the same path.", "Four cases with cobalt's spin, three of them on its oxide, were repeated in VASP as r²SCAN+rVV10 single points. Of their 14 energies, 12 agree within 0.03 eV (by 1% of their mean size, on average). The other two are 0.4 and 1.1 eV higher in VASP (32% and 24%), which kept another spin in the first, and probably another electronic state in the second. Two repeats on the metal didn't finish.", "Outside the rates, energies are electronic ones, extrapolated to no smearing, with no zero-point, thermal or entropy terms and no spin–orbit coupling. They hold for this slab and coverage, and the slab's size wasn't varied for this case.", "The face is one ideal slab, without steps, defects or impurities other than any that its description names, and it carries one such molecule in each cell.", "These are calculated steps on ideal slabs, and no forecast of whether or where a film grows, even where the methods agree. A rule that we built on such steps called 22 of 50 published cases of selective deposition rightly (44%), where always saying “no selectivity” gets 25."], "doubts": ["Some of these results are doubtful; see the notes after them."], "binding": {"value": {"quantity": "adsorption energy, which is negative where it binds. With its sign turned it's the barrier to desorption, if none lies in the way of adsorption", "eV": {"r²SCAN+rVV10": -2.25, "optB88-vdW": -1.93, "rev-vdW-DF2": -1.79, "RPBE": 1.43}}, "relaxed_poses_above_the_lowest_in_r²SCAN+rVV10_eV": "0.00, 0.00, 0.00, 0.00, 0.25, 0.99, 1.02. These are the relaxations' own energies, before any search for a lower magnetic state.", "held_by": "3 bonds between its Ti and the face's Co and 3 bonds between its N and the face's Co", "shortest_distances_Å": {"its Ti to the face's Co": 2.73, "its N to the face's Co": 2.09}, "its_most_stretched_bond": "Ti–N, by 5%", "states": {"the surface alone": {"bonded_neighbours_Å": {"Co52": "9 Co at 2.39 to 2.46", "Co64": "9 Co at 2.39 to 2.46"}, "bader_charges_e": {"Co52": -0.02, "Co64": -0.02}, "moments_muB": {"cell": 114.57, "Co52": 1.8, "Co64": 1.8}, "work_function_eV": 5.11, "d_band_centres_from_the_fermi_level_eV": {"Co52": -1.72, "Co64": -1.72}, "cell's_moment_by_method_muB": {"r²SCAN+rVV10": 114.6, "rev-vdW-DF2": 106.6, "optB88-vdW": 106.2, "RPBE": 107.5}, "dipole_e_Å": 0.02}, "the free molecule": {"bonded_neighbours_Å": {"Ti65": "N76 1.91, N94 1.91, N85 1.91, N67 1.91", "N94": "C93 1.44, C95 1.45, Ti65 1.91"}, "bader_charges_e": {"Ti65": 2.07, "N94": -1.22}, "homo_lumo_gap_eV": {"r²SCAN+rVV10": 3.47}}, "the bound molecule": {"bonded_neighbours_Å": {"Co52": "N67 2.14, 9 Co at 2.45 to 2.60, Ti65 2.73", "Co64": "N94 2.09, 9 Co at 2.44 to 2.62, Ti65 2.76", "Ti65": "N76 1.97, N67 2.01, N85 2.01, N94 2.02, Co52 2.73, Co49 2.75, Co64 2.76", "N94": "C93 1.46, C95 1.47, Ti65 2.02, Co64 2.09"}, "bader_charges_e": {"Co52": 0.04, "Co64": 0.06, "Ti65": 1.95, "N94": -1.17, "sum over the atoms from the gas": -0.21}, "moments_muB": {"cell": 114.49, "Co52": 1.67, "Co64": 1.67, "Ti65": -0.26, "N94": 0.01}, "work_function_eV": 3.15, "dipole_e_Å": 0.93}}, "vibrations": {"method": "r²SCAN+rVV10, harmonic, with imaginary wavenumbers written as negative", "moving_atoms": "C8H24N4Ti", "zero_point_energy_less_the_reactants_eV": 0.08, "wavenumbers_per_cm": [3143, 3125, 3124, 3113, 3099, 3097, 3095, 3080, 2983, 2982, 2980, 2977, 2976, 2976, 2943, 2932, 2927, 2916, 2913, 2908, 2883, 2871, 2868, 2855, 1504, 1498, 1496, 1486, 1485, 1481, 1475, 1469, 1462, 1460, 1457, 1455, 1449, 1446, 1440, 1436, 1435, 1428, 1421, 1418, 1416, 1407, 1406, 1395, 1259, 1229, 1224, 1222, 1150, 1146, 1139, 1133, 1128, 1122, 1119, 1111, 1092, 1085, 1083, 1068, 1067, 1035, 1034, 1026, 963, 927, 920, 918, 550, 549, 542, 534, 450, 439, 416, 411, 368, 364, 358, 338, 328, 312, 289, 273, 255, 246, 236, 228, 224, 215, 212, 202, 197, 180, 174, 162, 155, 141, 132, 123, 100, 94, 78, 56, 54, 47, 37]}, "positions_Å": "Co49 1.23 0.80 12.29; Co52 2.53 -1.46 12.30; Co64 -0.08 -1.47 12.28; Ti65 1.24 -0.71 14.59; C66 4.26 -1.22 14.77; N67 2.95 -1.74 14.38; C68 2.93 -3.15 14.77; H69 4.42 -1.28 15.86; H70 5.05 -1.83 14.29; H71 4.42 -0.19 14.45; H72 3.73 -3.70 14.24; H73 1.99 -3.63 14.50; H74 3.11 -3.28 15.84; C75 0.21 0.02 17.28; N76 1.25 -0.69 16.56; C77 2.15 -1.26 17.54; H78 0.62 0.82 17.91; H79 -0.52 0.47 16.60; H80 -0.35 -0.66 17.95; H81 2.97 -1.80 17.07; H82 1.63 -1.96 18.21; H83 2.59 -0.47 18.18; C84 0.17 2.18 14.75; N85 1.25 1.29 14.33; C86 2.48 1.87 14.87; H87 0.21 2.37 15.83; H88 -0.81 1.79 14.48; H89 0.29 3.16 14.25; H90 3.36 1.30 14.58; H91 2.63 2.89 14.47; H92 2.43 1.93 15.97; C93 -1.71 -0.97 14.76; N94 -0.51 -1.67 14.32; C95 -0.62 -3.02 14.88; H96 -1.70 0.09 14.50; H97 -2.60 -1.41 14.27; H98 -1.86 -1.07 15.85; H99 0.15 -3.69 14.49; H100 -0.55 -3.00 15.98; H101 -1.59 -3.46 14.60"}, "reactions": [{"sort": "scission of one of its C–H bonds", "equation": "Ti(NMe₂)₄ → C₈H₂₃N₄Ti* + H*, by C–H scission", "reacting_bonds": {"where_the_path's_search_began": "at a C bonded to three H and one N, over one Co atom", "bonds_to_break": ["C93–H97"], "pairs_that_the_search_drew_together": ["H97–Co60", "C93–Co60"]}, "outcome": "One saddle was found on the path.", "doubts": ["Some of these results are doubtful; see the notes after them."], "values": [{"quantity": "barrier, from the bound molecule to the highest saddle", "eV": {"r²SCAN+rVV10": 0.6, "optB88-vdW": 0.58, "rev-vdW-DF2": 0.47, "RPBE": 0.66}, "agreement": "The slab's 3 methods with dispersion span 0.13 eV, or 22% of r²SCAN+rVV10's value."}, {"quantity": "energy of the highest saddle, from the reactants apart", "eV": {"r²SCAN+rVV10": -1.65, "optB88-vdW": -1.36, "rev-vdW-DF2": -1.32, "RPBE": 2.1}}, {"quantity": "reaction energy with all the products on the surface, from the reactants apart", "eV": {"r²SCAN+rVV10": -2.56, "optB88-vdW": -1.99, "rev-vdW-DF2": -1.98, "RPBE": 1.43}}], "states": [{"state": "the path's start", "is": "a minimum", "energy_eV": -2.25, "lengths_Å": {"C93–H97": 1.1, "H97–Co60": 2.37, "C93–Co60": 2.93}, "bonded_neighbours_Å": {"Co60": "9 Co at 2.37 to 2.49", "C93": "H96 1.09, H98 1.10, H97 1.10, N94 1.46", "H97": "C93 1.10"}, "bader_charges_e": {"Co60": 0.0, "C93": 0.33, "H97": -0.01, "sum over the atoms from the gas": -0.21}, "moments_muB": {"cell": 114.48, "Co60": 1.8, "C93": -0.01, "H97": 0.0}, "work_function_eV": 3.14, "dipole_e_Å": 0.94, "other_bonds_since_the_reactants": "Co49–Ti65, Co49–N76, Co52–Ti65, Co52–N85, Co64–Ti65 and Co64–N94 formed"}, {"state": "the saddle", "is": "a saddle", "energy_eV": -1.65, "lengths_Å": {"C93–H97": 1.54, "H97–Co60": 1.57, "C93–Co60": 2.16}, "imaginary_wavenumber_per_cm": 991, "bonded_neighbours_Å": {"Co60": "H97 1.57, C93 2.16, 9 Co at 2.43 to 2.53", "C93": "H96 1.09, H98 1.10, N94 1.43, Co60 2.16", "H97": "Co60 1.57"}, "bader_charges_e": {"Co60": 0.06, "C93": 0.22, "H97": -0.12, "sum over the atoms from the gas": -0.41}, "moments_muB": {"cell": 114.08, "Co60": 1.42, "C93": -0.06, "H97": -0.02}, "work_function_eV": 3.15, "dipole_e_Å": 0.93, "other_bonds_since_the_reactants": "Co49–Ti65, Co49–N76, Co52–Ti65, Co52–N85, Co64–Ti65 and Co64–N94 formed"}, {"state": "the path's end", "is": "a minimum", "energy_eV": -2.56, "lengths_Å": {"C93–H97": 2.67, "H97–Co60": 1.78, "C93–Co60": 2.13}, "bonded_neighbours_Å": {"Co60": "H97 1.78, C93 2.13, 9 Co at 2.41 to 2.51", "C93": "H98 1.10, H96 1.11, N94 1.44, Co60 2.13, Co61 2.18, Co64 2.27", "H97": "Co55 1.68, Co59 1.75, Co60 1.78"}, "bader_charges_e": {"Co60": 0.17, "C93": 0.0, "H97": -0.37, "sum over the atoms from the gas": -0.86}, "moments_muB": {"cell": 114.73, "Co60": 1.68, "C93": 0.01, "H97": 0.0}, "work_function_eV": 3.14, "dipole_e_Å": 0.94, "other_bonds_since_the_reactants": "Co49–Ti65, Co49–N76, Co52–Ti65, Co52–N85, Co55–H97, Co59–H97, Co61–C93, Co64–Ti65 and 2 more formed"}], "vibrations_at_its_top": {"method": "r²SCAN+rVV10, harmonic, with imaginary wavenumbers written as negative", "moving_atoms": "C8H24CoN4Ti", "zero_point_energy_less_the_reactants_eV": -0.09, "wavenumbers_per_cm": [3146, 3109, 3107, 3107, 3080, 3078, 3071, 3056, 3003, 2991, 2983, 2975, 2968, 2965, 2945, 2935, 2929, 2919, 2916, 2912, 2910, 2877, 2864, 1746, 1503, 1497, 1486, 1485, 1482, 1477, 1470, 1465, 1462, 1456, 1451, 1449, 1446, 1439, 1435, 1434, 1428, 1425, 1420, 1418, 1406, 1400, 1257, 1245, 1227, 1224, 1157, 1155, 1142, 1139, 1133, 1127, 1124, 1113, 1108, 1089, 1083, 1076, 1067, 1036, 1031, 1017, 966, 934, 923, 916, 718, 601, 549, 544, 538, 528, 461, 422, 413, 385, 376, 367, 349, 344, 319, 307, 290, 266, 260, 253, 239, 234, 223, 221, 214, 208, 202, 194, 189, 183, 176, 170, 164, 158, 142, 136, 117, 100, 96, 65, 59, 57, 44, -992]}, "positions_Å": {"the saddle": "Co49 6.14 9.34 12.27; Co52 7.45 7.07 12.27; Co60 2.44 7.12 12.08; Co64 4.90 7.05 12.21; Ti65 6.03 7.80 14.52; C66 6.87 8.08 17.40; N67 5.79 7.79 16.48; C68 4.55 7.73 17.22; H69 6.65 8.97 18.01; H70 7.05 7.25 18.10; H71 7.81 8.28 16.88; H72 4.56 6.90 17.95; H73 3.70 7.59 16.56; H74 4.38 8.65 17.80; C75 7.12 10.62 14.87; N76 6.06 9.79 14.30; C77 4.80 10.30 14.85; H78 6.94 11.67 14.60; H79 7.14 10.54 15.97; H80 8.10 10.36 14.46; H81 4.86 10.39 15.94; H82 3.96 9.66 14.59; H83 4.57 11.29 14.43; C84 9.03 7.58 14.77; N85 7.82 6.87 14.36; C86 7.98 5.50 14.86; H87 8.97 8.65 14.56; H88 9.90 7.20 14.22; H89 9.24 7.43 15.84; H90 7.22 4.82 14.46; H91 8.95 5.10 14.54; H92 7.94 5.48 15.96; C93 2.94 7.15 14.18; N94 4.31 6.77 14.23; C95 4.42 5.44 14.83; H96 2.76 8.22 14.17; H97 2.21 6.13 13.28; H98 2.35 6.70 15.00; H99 4.02 5.46 15.85; H100 3.84 4.70 14.25; H101 5.44 5.09 14.86", "the path's end": "Co49 6.21 9.37 12.24; Co52 7.47 7.06 12.27; Co55 1.22 4.96 11.96; Co59 3.69 4.94 11.98; Co60 2.43 7.11 12.06; Co61 3.67 9.24 12.03; Co64 4.93 7.10 12.26; Ti65 6.29 7.96 14.57; C66 7.16 8.03 17.49; N67 6.09 8.06 16.52; C68 4.83 8.30 17.20; H69 7.18 8.94 18.11; H70 7.07 7.18 18.18; H71 8.14 7.95 17.00; H72 4.58 7.47 17.89; H73 4.01 8.41 16.49; H74 4.87 9.21 17.81; C75 7.77 10.37 14.77; N76 6.46 9.93 14.27; C77 5.47 10.79 14.91; H78 7.97 11.41 14.48; H79 7.81 10.30 15.86; H80 8.58 9.77 14.34; H81 5.61 10.79 16.00; H82 4.45 10.47 14.69; H83 5.56 11.83 14.54; C84 9.20 7.00 14.83; N85 7.84 6.71 14.40; C86 7.51 5.36 14.87; H87 9.48 8.04 14.63; H88 9.92 6.36 14.29; H89 9.33 6.80 15.90; H90 6.53 5.04 14.51; H91 8.24 4.63 14.48; H92 7.53 5.32 15.97; C93 3.43 7.93 13.75; N94 4.51 7.16 14.30; C95 4.12 6.00 15.10; H96 3.49 9.01 14.01; H97 2.40 5.59 12.98; H98 2.45 7.60 14.15; H99 3.18 6.19 15.61; H100 4.00 5.10 14.48; H101 4.89 5.80 15.85"}, "notes_on_the_results": {"doubts": ["In the saddle the molecule comes within 2.4 Å of its periodic image, so the values are those of a crowded layer."]}}, {"sort": "scission of its Ti–NMe₂ bond", "equation": "Ti(NMe₂)₄ → Ti(NMe₂)₃* + NMe₂*", "reacting_bonds": {"where_the_path's_search_began": "with the molecule's Ti brought to a Co atom bonded to nine Co, and its N to a Co atom bonded to nine Co", "bonds_to_break": ["Ti65–N67"], "pairs_that_the_search_drew_together": ["Ti65–Co52", "N67–Co64"]}, "outcome": "One saddle was found on the path.", "doubts": ["Some of these results are doubtful; see the notes after them."], "values": [{"quantity": "barrier, from the bound molecule to the highest saddle", "eV": {"r²SCAN+rVV10": 0.55, "optB88-vdW": 0.44, "rev-vdW-DF2": 0.5, "RPBE": 0.24}, "agreement": "The slab's 3 methods with dispersion span 0.11 eV, or 20% of r²SCAN+rVV10's value."}, {"quantity": "energy of the highest saddle, from the reactants apart", "eV": {"r²SCAN+rVV10": -1.7, "optB88-vdW": -1.5, "rev-vdW-DF2": -1.29, "RPBE": 1.68}}, {"quantity": "reaction energy with all the products on the surface, from the reactants apart", "eV": {"r²SCAN+rVV10": -2.21, "optB88-vdW": -1.93, "rev-vdW-DF2": -1.76, "RPBE": 1.33}}], "states": [{"state": "the saddle", "is": "a saddle", "energy_eV": -1.7, "lengths_Å": {"Ti65–N67": 3.24, "Ti65–Co52": 2.58, "N67–Co64": 1.87}, "imaginary_wavenumber_per_cm": 52, "bonded_neighbours_Å": {"Co52": "9 Co at 2.39 to 2.49, Ti65 2.58", "Co64": "N67 1.87, 9 Co at 2.46 to 2.68", "Ti65": "N76 1.91, N94 1.93, N85 2.03, Co52 2.58, Co53 2.78, Co49 3.01", "N67": "C66 1.45, C68 1.45, Co64 1.87"}, "bader_charges_e": {"Co52": -0.33, "Co64": 0.24, "Ti65": 1.89, "N67": -1.09, "sum over the atoms from the gas": -0.07}, "moments_muB": {"cell": 114.88, "Co52": 1.62, "Co64": 1.81, "Ti65": -0.29, "N67": 0.21}, "work_function_eV": 3.21, "dipole_e_Å": 0.91, "other_bonds_since_the_reactants": "Co49–Ti65, Co53–Ti65 and Co53–N85 formed"}, {"state": "the path's end", "is": "a minimum", "energy_eV": -2.21, "lengths_Å": {"Ti65–N67": 3.94, "Ti65–Co52": 2.51, "N67–Co64": 2.04}, "bonded_neighbours_Å": {"Co52": "9 Co at 2.41 to 2.52, Ti65 2.51", "Co64": "N67 2.04, 9 Co at 2.44 to 2.58", "Ti65": "N76 1.91, N94 1.94, N85 2.02, Co52 2.51, Co53 2.76, Co49 3.11", "N67": "C68 1.46, C66 1.46, Co59 1.98, Co64 2.04"}, "bader_charges_e": {"Co52": -0.38, "Co64": 0.2, "Ti65": 1.86, "N67": -1.11, "sum over the atoms from the gas": -0.21}, "moments_muB": {"cell": 114.44, "Co52": 1.58, "Co64": 1.81, "Ti65": -0.32, "N67": 0.07}, "work_function_eV": 3.19, "dipole_e_Å": 0.91, "other_bonds_since_the_reactants": "Co49–Ti65, Co53–Ti65, Co53–N85 and Co59–N67 formed"}], "notes_on_the_results": {"doubts": ["In the saddle the molecule comes within 2.3 Å of its periodic image, so the values are those of a crowded layer.", "At the saddle none of the step's own bonds is clearly forming or breaking: each is either well beyond a bond's length or little changed by the unstable mode, in which N67 moves most. So it's either a very loose saddle or that of another motion on the way, such as a group's turning. Values that rest on it are this path's, and a better path may lie lower."]}}], "rates": {"about": "Rates are by transition-state theory, from each named method's energies on r²SCAN+rVV10's structures, with a value for each temperature. The spread is the range of the methods' logarithms. rev-vdW-DF2 and optB88-vdW are close kin, so their agreement shows little. Gases are ideal, with their translation, rigid rotation, symmetry number and spin. Calculated vibrations are r²SCAN+rVV10's harmonic ones, of the whole molecule and of the surface's light atoms that it engages. A small imaginary one counts as real, and any under 50 cm⁻¹ is raised to that. Estimated vibrations come from a rule of ours, which turns a gas's rigid motions into soft vibrations and is fitted to calculated ones, so their prefactors are only typical ones. On 919 calculated states, most of them outside that fit, it misses the free energy's thermal part by 12% on average (about 13-fold in a rate at 280 °C), and by far more with bulky ligands, so it's shifted to match a like calculated state where there is one. Every site is taken to cover 0.2 nm², to match the calculated one, to ignore its neighbours and to trap each molecule that strikes it while it's empty. Desorption follows from that by detailed balance. “At once” marks a constant over kT/h, about 10¹³ s⁻¹, where this theory fails and no spread is given. A reaction's rate is how fast an unreacted site is converted for good, if that were its only reaction. A product can fall back until its by-product leaves, or until a further step uses it up, which is assumed to take a second. Only the time that a site spends unreacted is counted, so a rate can exceed that step's. An H atom that splits off an arriving molecule on a metal is assumed not to return. The rate includes the wait for a molecule, so it can't exceed the collisions, and methods that all reach that limit may still differ on the barrier. Tunnelling, other conformers and a weakly bound molecule's free gliding are left out, so the spread isn't the whole error. These are single steps on an ideal face, and not rates of growth.", "celsius": [150, 250, 350, 450], "gas_pressure_Pa": 10, "log10_collisions_with_a_site_per_second": [4.2, 4.2, 4.1, 4.1], "the_whole_molecule": {"vibrations": "calculated", "entropy_of_adsorption_J_per_mol_K_at_250_C_and_1_bar": -278, "desorption": {"log10_prefactor_per_second_at_250_C": 22.5, "arrhenius_activation_energy_eV_at_250_C": {"r²SCAN+rVV10": 2.17, "rev-vdW-DF2": 1.71, "optB88-vdW": 1.85}, "log10_rate_constant_per_second": {"r²SCAN+rVV10": [-3.3, 1.6, 5.0, 7.4], "rev-vdW-DF2": [2.1, 6.0, 8.6, 10.5], "optB88-vdW": [0.5, 4.7, 7.5, 9.6], "spread": [5.4, 4.4, 3.6, 3.1]}}, "log10_share_of_sites_taken_if_it_did_not_react": {"r²SCAN+rVV10": [0.0, 0.0, -0.9, -3.2], "rev-vdW-DF2": [0.0, -1.8, -4.5, -6.4], "optB88-vdW": [0.0, -0.6, -3.4, -5.5], "spread": [0.0, 1.8, 3.6, 3.2]}}, "reactions": [{"equation": "Ti(NMe₂)₄ → C₈H₂₃N₄Ti* + H*, by C–H scission", "note": "By r²SCAN+rVV10 at 250 °C its H could return within a second, so its rate holds only if that H is carried off.", "vibrations": "calculated and estimated", "over_its_transition_state_from_the_bound_molecule": {"log10_prefactor_per_second_at_250_C": 12.7, "arrhenius_activation_energy_eV_at_250_C": {"r²SCAN+rVV10": 0.46, "rev-vdW-DF2": 0.33, "optB88-vdW": 0.44}, "log10_rate_constant_per_second": {"r²SCAN+rVV10": [7.2, 8.2, 9.0, 9.5], "rev-vdW-DF2": [8.7, 9.5, 10.0, 10.4], "optB88-vdW": [7.5, 8.5, 9.2, 9.7], "spread": [1.5, 1.3, 1.0, 0.9]}}, "log10_reverse_rate_constant_per_second": {"r²SCAN+rVV10": [2.7, 4.6, 5.9, 6.8], "rev-vdW-DF2": [5.7, 7.0, 7.9, 8.6], "optB88-vdW": [6.0, 7.3, 8.1, 8.8], "spread": [3.3, 2.7, 2.2, 2.0]}, "log10_chance_that_a_colliding_molecule_reacts_before_it_leaves": {"r²SCAN+rVV10": [0.0, 0.0, 0.0, 0.0], "rev-vdW-DF2": [0.0, 0.0, 0.0, -0.4], "optB88-vdW": [0.0, 0.0, 0.0, -0.3], "spread": [0.0, 0.0, 0.0, 0.4]}, "log10_rate_per_site_per_second_if_it_were_the_only_reaction": {"r²SCAN+rVV10": [4.2, 4.2, 4.1, 4.1], "rev-vdW-DF2": [4.2, 4.2, 4.1, 3.7], "optB88-vdW": [4.2, 4.2, 4.1, 3.9], "spread": [0.0, 0.0, 0.0, 0.4]}}, {"equation": "Ti(NMe₂)₄ → Ti(NMe₂)₃* + NMe₂*", "note": "By r²SCAN+rVV10 at 150 °C its product mostly falls back, so its rate rests on the assumed further step, and would be higher if that is quicker, as when its parts move apart on the metal or one of them desorbs.", "vibrations": "calculated", "over_its_transition_state_from_the_bound_molecule": {"log10_prefactor_per_second_at_250_C": 12.7, "log10_rate_constant_per_second": {"r²SCAN+rVV10": [6.3, 7.5, 8.4, 9.0], "rev-vdW-DF2": [6.8, 8.0, 8.7, 9.3], "optB88-vdW": [7.6, 8.6, 9.3, 9.7], "spread": [1.3, 1.1, 0.9, 0.7]}}, "log10_rate_per_site_per_second_if_it_were_the_only_reaction": {"r²SCAN+rVV10": [-0.2, -0.1, -1.0, -3.3], "rev-vdW-DF2": [-0.1, -1.9, -4.6, -6.4], "optB88-vdW": [0.2, -0.4, -3.2, -5.3], "spread": [0.4, 1.8, 3.6, 3.1]}}]}, "notes_on_the_results": {"doubts": ["The bound molecule comes within 2.2 Å of its periodic image, so its energy includes that contact."]}, "run_times": ["placing of the adsorbate's starts, by geometry alone: 11 s on 4 vCPUs (Intel Xeon).", "relaxations with a learned potential, and not DFT, 2 runs (101 atoms): 1 to 46 s each on one shared H100.", "anneals by molecular dynamics, and relaxations with a learned potential, and not DFT, 3 runs (101 atoms): 24 to 32 s each on one shared H100.", "search for poses with the learned potential PET-MAD-S 1.6.0 and D3 (101 atoms): 1,503 s on 16 vCPUs (Intel Xeon).", "search for poses with the learned potential PET-OMat-S 1.0.0 and D3 (101 atoms): 934 s on 16 vCPUs (Intel Xeon).", "r²SCAN+rVV10 relaxation in our DFT code, with the learned potential PET-OMat choosing the steps, 10 runs (64 to 101 atoms): 362 to 1,154 s each on 16 vCPUs (AMD EPYC, Intel Xeon).", "r²SCAN+rVV10 single point in our DFT code, with a search for lower electronic states, 10 runs (64 to 101 atoms): 321 to 1,943 s each on 16 vCPUs (AMD EPYC, Intel Xeon).", "r²SCAN+rVV10 relaxation of a molecule in our DFT code, with the learned potential PET-MAD choosing the steps (37 atoms): 49 s on 16 vCPUs (AMD EPYC).", "r²SCAN+rVV10 single point of a molecule in our DFT code, with a search for lower electronic states (37 atoms): 38 s on 16 vCPUs (AMD EPYC).", "search for the step's paths with the learned potential PET-OMat and D3(BJ), 2 runs (101 atoms): 1,932 to 2,290 s each on 32 vCPUs (AMD EPYC).", "r²SCAN+rVV10 search for saddles and their ends in our DFT code, with the learned potential PET-OMat choosing the steps, 2 runs (101 atoms): 2,857 to 12,815 s each on 32 vCPUs (AMD EPYC, Intel Xeon).", "rev-vdW-DF2 single point of a molecule in our DFT code, with a search for lower electronic states (37 atoms): 25 s on 16 vCPUs (AMD EPYC).", "optB88-vdW single point of a molecule in our DFT code, with a search for lower electronic states (37 atoms): 37 s on 16 vCPUs (AMD EPYC).", "RPBE single point of a molecule in our DFT code, with a search for lower electronic states (37 atoms): 12 s on 16 vCPUs (AMD EPYC).", "rev-vdW-DF2 single point in our DFT code, with a search for lower electronic states, 2 runs (64 to 101 atoms): 133 to 927 s each on 16 vCPUs (AMD EPYC, Intel Xeon).", "optB88-vdW single point in our DFT code, with a search for lower electronic states, 2 runs (64 to 101 atoms): 136 to 210 s each on 16 vCPUs (AMD EPYC).", "RPBE single point in our DFT code, with a search for lower electronic states, 2 runs (64 to 101 atoms): 131 to 209 s each on 16 vCPUs (AMD EPYC).", "rev-vdW-DF2 single points on 3 structures in our DFT code, with a search for lower electronic states, 2 runs (101 atoms): 571 to 580 s each on 16 vCPUs (AMD EPYC).", "optB88-vdW single points on 3 structures in our DFT code, with a search for lower electronic states, 2 runs (101 atoms): 1,640 to 2,872 s each on 16 vCPUs (Intel Xeon).", "RPBE single points on 3 structures in our DFT code, with a search for lower electronic states, 2 runs (101 atoms): 634 to 800 s each on 16 vCPUs (AMD EPYC, Intel Xeon).", "r²SCAN+rVV10 force constants by finite differences in our DFT code, 34 runs (37 to 101 atoms): 825 to 8,768 s each on 16 vCPUs (AMD EPYC, Intel Xeon)."]}